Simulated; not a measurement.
{"formula": "TaS5", "space_group": "P2_1/m", "property": "Seebeck coefficient against doping and temperature", "of": {"carriers": "electrons"}, "method": {"name": "Boltzmann equation at a constant relaxation time, on HSE06's bands with spin–orbit coupling, as our own script fitted them to its levels and r²SCAN's", "program": "The DFT code and BoltzTraP2 26.3.1", "known_error": "In our tests on five undoped semimetals at 300 K, it had the wrong sign in two, and missed the measured coefficients by 8 to 79 μV/K, while it gave another, Fe₂VAl, a false gap of about 1 eV. In later tests with the DFT code on ScAs and WSi₂, whose bands overlap by over 1 eV, it had the right signs, and missed their small coefficients by up to 7 μV/K. Our only test on a doped crystal whose bands overlap by over 0.1 eV in r²SCAN was Cu₃SbSe₄, which is really a semiconductor, and there it missed measured coefficients by up to 370 μV/K. Our checks add no k-points between the lines that a note describes, so a value can occasionally be off by several times what they show, above all where many bands cross near an edge, as in a supercell."}, "notes": ["Each mass is that of one parabolic band with as many electrons and the same conductivity or Seebeck coefficient. Those are of the electrons alone, and count the undoped crystal's own among them.", "While one sign of carrier conducts, the coefficient depends on how the relaxation time changes with energy, and not on its length. The second set of values has scattering in proportion to the density of states, which in doped crystals missed measurements by more, nearly always falling short, and sometimes had the wrong sign. Among undoped semimetals it had the measured sign in CoSi, NbP, NbAs, TaAs and ScAs, but on r²SCAN's bands not in Fe₂VAl.", "Doping only moves the Fermi level in the static crystal's bands, which is crude at 10²¹ per cm³. Phonon drag and polarons are left out, and whether the crystal can be so doped or so heated isn't calculated."], "caution": "Some of these results are doubtful; see the notes after them.", "structure": {"cell": {"a": 3.459, "b": 11.832, "c": 6.506, "beta": 105.35}, "sites": [["Ta", "2e", 0.2309, 0.25, 0.0852], ["S", "2e", 0.5837, 0.25, 0.8077], ["S", "4f", 0.147, 0.0499, 0.9227], ["S", "4f", 0.1451, 0.6628, 0.6651]], "relaxed_in": "r²SCAN+rVV10", "starting_structure": "a calculated one from the Alexandria database"}, "values": {"net_doping_per_cm3": [1e+18, 1e+19, 1e+20, 1e+21], "seebeck_coefficient_microvolt_per_K": {"300 K": [-7, -7, -6, -3], "600 K": [-12, -12, -11, -6], "900 K": [-15, -15, -15, -9]}, "seebeck_coefficient_with_scattering_by_density_of_states_microvolt_per_K": {"300 K": [-11, -11, -12, -7], "600 K": [-11, -11, -11, -9], "900 K": [-4, -4, -5, -4]}, "seebeck_coefficient_by_axis_microvolt_per_K": {"best conducting": {"300 K": [-8, -8, -7, -3], "600 K": [-13, -13, -13, -6], "900 K": [-17, -17, -16, -9]}, "second": {"300 K": [-1, -1, -1, -5], "600 K": [-2, -2, -3, -8], "900 K": [-3, -3, -4, -11]}, "third": {"300 K": [5, 5, 5, -1], "600 K": [1, 1, 1, -3], "900 K": [-10, -10, -9, -8]}}, "conductivity_over_relaxation_time_1e18_per_ohm_m_s": {"300 K": [160, 160, 160, 170], "600 K": [160, 160, 160, 170], "900 K": [160, 160, 160, 170]}, "conductivity_over_relaxation_time_by_axis_1e18_per_ohm_m_s": {"best conducting": {"300 K": [420, 420, 430, 450], "600 K": [420, 420, 420, 440], "900 K": [410, 410, 410, 430]}, "second": {"300 K": [55, 55, 55, 57], "600 K": [56, 56, 56, 57], "900 K": [57, 57, 57, 59]}, "third": {"300 K": [11, 11, 11, 11], "600 K": [11, 11, 11, 11], "900 K": [11, 11, 11, 11]}}, "undoped_seebeck_coefficient_microvolt_per_K": {"300 K": -7, "600 K": -12, "900 K": -15}, "undoped_seebeck_coefficient_with_scattering_by_density_of_states_microvolt_per_K": {"300 K": -11, "600 K": -11, "900 K": -4}, "undoped_seebeck_coefficient_by_axis_microvolt_per_K": {"best conducting": {"300 K": -8, "600 K": -13, "900 K": -17}, "second": {"300 K": -1, "600 K": -2, "900 K": -3}, "third": {"300 K": 5, "600 K": 1, "900 K": -10}}, "undoped_conductivity_over_relaxation_time_1e18_per_ohm_m_s": {"300 K": 160, "600 K": 160, "900 K": 160}, "undoped_conductivity_over_relaxation_time_by_axis_1e18_per_ohm_m_s": {"best conducting": {"300 K": 420, "600 K": 420, "900 K": 410}, "second": {"300 K": 55, "600 K": 56, "900 K": 57}, "third": {"300 K": 11, "600 K": 11, "900 K": 11}}, "undoped_carriers_of_each_sign_per_cm3": {"300 K": 4.2e+21, "600 K": 4.2e+21, "900 K": 4.2e+21}, "fermi_level_above_the_conduction_band_bottom_eV": {"300 K": [1.0, 1.0, 1.01, 1.09], "600 K": [1.0, 1.0, 1.01, 1.09], "900 K": [1.0, 1.0, 1.01, 1.09]}, "conductivity_mass_in_electron_masses": {"300 K": [1.1, 1.1, 1.1, 1.2], "600 K": [1.1, 1.1, 1.1, 1.2], "900 K": [1.1, 1.1, 1.1, 1.2]}, "seebeck_mass_in_electron_masses": {"300 K": [0.96, 0.96, 0.92, 0.52], "600 K": [0.85, 0.85, 0.83, 0.56], "900 K": [0.76, 0.75, 0.74, 0.54]}, "highest_power_factor_over_relaxation_time_1e10_W_per_m_K2_s": {"300 K": 0.75, "600 K": 2.2, "900 K": 3.7}, "doping_at_that_power_factor_per_cm3": {"300 K": 1e+17, "600 K": 1e+17, "900 K": 1e+17}, "seebeck_coefficient_at_that_power_factor_microvolt_per_K": {"300 K": -7, "600 K": -12, "900 K": -15}, "overlap_of_these_bands_eV": 1.82}, "ground_state": {"method": "r²SCAN+rVV10", "program": "dft", "energy_above_hull_meV_per_atom": 101, "magnetic_order": "none"}, "notes_on_the_results": {"notes": ["The bands are r²SCAN's, corrected by a fit to HSE06's own levels at 47 k-points. Near the edges the fit misses a point that is left out of it by about 6 meV, on average.", "The bands have an overlap of 1.82 eV, against an overlap of 1.50 eV in r²SCAN with spin–orbit coupling. A narrow gap or an overlap can change much with the method, and these results with it. HSE06 was made self-consistent on a thin k-mesh, which can widen a narrow gap by about 0.05 eV.", "Within 0.3 eV of their bottom, the conduction bands have minima at a point near k = (0.06, 0.5, −0.17) (one valley). Here k is in the reciprocal axes of the conventional cell. Valleys with a barrier of under 15 meV between them count as one. Where two bands cross, the interpolation can make the crossing look like a valley.", "The sums count the calculated bands' states within 1.2 eV of the band edges, with BoltzTraP2's limit on the Fermi function's argument (fd._FD_XMAX) set to 60. For the second set, our script finds the mean squared velocity at each energy in bins of 0.005 meV, on up to eight randomly shifted k-meshes.", "BoltzTraP2 interpolated the bands from 4,301 k-points that symmetry leaves distinct, and misses further points in and around the overlap by about 3 meV. The crystal's lattice planes lie up to 11.8 Å apart, so each k-point near a band edge was put on a line of 16 across the zone, at right angles to those planes. As a check, the sums were repeated with lines of half as many, and with a Fourier series that is smoother from one line to the next, and on a coarser mesh of the interpolated bands, each time with other random shifts. That changes the given tables of Seebeck coefficients and conductivities by 2% or less, with a coefficient's size taken as at least 86 μV/K and at most 500.", "If the real crystal has a gap, even HSE06 may leave it too narrow or closed, since the structure was relaxed without one, which can move the bonds that set it.", "The undoped crystal's own electrons and holes change the coefficient by 10 μV/K or more up to 10²¹ per cm³ at 300 K, up to 10²¹ at 600 K and up to 10²¹ at 900 K, and the second set's often at heavier doping and lower temperature too. Those values hang on the overlap, and on giving electrons and holes the same relaxation time.", "The undoped values hang on the overlap, and the coefficient above all on the assumption that electrons and holes have the same relaxation time.", "The values without an axis are for grains of all orientations side by side. In so low a symmetry the axes are the conductivity's principal ones, which are found anew at each doping and temperature. It can conduct under 5% as well along the third as it does at best, so the coefficient there is of little use, and a few carriers of the other sign can set it.", "The highest power factor is sought among the dopings of 10¹⁷ to 10²¹ per cm³ that give the coefficient the carriers' own sign, and leave the Fermi level within 0.5 eV of the overlap. At 300, 600 and 900 K it is still rising at one of those limits. At 300, 600 and 900 K its coefficient is under 100 μV/K in size, so the carriers' own conduction of heat would leave a poor thermoelectric."]}, "run_times": {"this_property": ["r²SCAN single point (12 atoms, 36 k-points): 6 s on 4 vCPUs (AMD EPYC).", "r²SCAN single point (12 atoms, 336 k-points): 8 s on 16 vCPUs (AMD EPYC).", "r²SCAN single point with band energies (12 atoms, 198 k-points, bands at 294 k-points): 11 s on 16 vCPUs (AMD EPYC).", "r²SCAN+SOC single point with band energies, 11 runs (12 atoms, 192 k-points): from 11 s (bands at 11 k-points) to 47 s (bands at 143 k-points) on 16 vCPUs, summing to 4.9 min.", "Gaussian-process model of a hybrid's correction to the bands, 3 runs: 2 s each on 4 vCPUs (AMD EPYC), summing to 6 s.", "HSE06+SOC single point with band energies, 2 runs (12 atoms, 20 k-points, light settings): 61 s (bands at 16 k-points) and 98 s (bands at 20 k-points) on 16 vCPUs (AMD EPYC).", "r²SCAN+SOC single point with band energies, 24 runs (12 atoms, 192 k-points): from 42 s to 4.2 min (both of those: bands at 147 k-points) on 16 vCPUs (Intel Xeon), summing to 39 min.", "BoltzTraP2, band interpolation and Boltzmann transport, 4 runs (12 atoms, 10 bands): from 3.1 min (2,858 irreducible k-points) to 6.7 min (4,301 irreducible k-points) on 16 vCPUs (AMD EPYC), summing to 21 min.", "BoltzTraP2, band interpolation and search for valleys (12 atoms, 10 bands, 780 irreducible k-points): 35 s on 4 vCPUs (Intel Xeon).", "Together these used 18 vCPU-hours."]}}